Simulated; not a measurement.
{"formula": "C13H15NO5S", "space_group": "P-1", "property": "spin–orbit splittings at the band edges", "method": {"name": "r²SCAN with spin–orbit coupling", "program": "dft", "known_error": "In our tests on 11 semiconductors with no atom heavier than tellurium, r²SCAN's split-off energies were typically 5% under the measured ones (in Carrier and Wei, arXiv:cond-mat/0403409), while its gaps are usually too narrow, and its spin splittings have had only one test against measurement (Sakano et al., arXiv:1205.3005)."}, "notes": ["The bands, and so the gap, were made self-consistent with spin–orbit coupling, with no atom moved.", "The crystal has an inversion, which with time reversal keeps every level twofold, so no band's spins are split.", "Coordinates of k are in the reciprocal axes of the conventional cell.", "The remaining notes are on the crystal's structure and ground state.", "In a crystal of molecules, the gap in r²SCAN+rVV10 was typically 35 to 45% narrower than by G₀W₀ in our tests."], "structure": {"cell": {"a": 7.815, "b": 8.059, "c": 10.562, "alpha": 90.55, "beta": 80.39, "gamma": 79.78}, "sites": [["C", "2i", 0.0149, 0.2543, 0.1883], ["C", "2i", 0.0489, 0.8798, 0.3247], ["C", "2i", 0.1373, 0.0051, 0.2804], ["C", "2i", 0.1255, 0.5938, 0.7686], ["C", "2i", 0.1374, 0.0878, 0.6097], ["C", "2i", 0.1776, 0.6134, 0.4157], ["C", "2i", 0.3204, 0.9703, 0.2146], ["C", "2i", 0.3183, 0.1066, 0.8887], ["C", "2i", 0.3836, 0.2152, 0.5447], ["C", "2i", 0.4013, 0.8083, 0.1635], ["C", "2i", 0.4242, 0.0956, 0.2064], ["C", "2i", 0.3974, 0.9429, 0.8449], ["C", "2i", 0.4201, 0.232, 0.8863], ["H", "2i", 0.0316, 0.8342, 0.8712], ["H", "2i", 0.074, 0.6583, 0.4969], ["H", "2i", 0.0804, 0.5077, 0.7068], ["H", "2i", 0.1337, 0.2901, 0.1338], ["H", "2i", 0.1561, 0.5262, 0.8532], ["H", "2i", 0.1842, 0.4793, 0.3964], ["H", "2i", 0.1778, 0.1367, 0.9253], ["H", "2i", 0.2452, 0.6311, 0.7173], ["H", "2i", 0.3021, 0.6371, 0.4395], ["H", "2i", 0.3197, 0.8437, 0.8505], ["H", "2i", 0.3652, 0.2228, 0.2413], ["H", "2i", 0.3639, 0.3588, 0.9245], ["H", "2i", 0.4112, 0.1576, 0.4482], ["H", "2i", 0.4114, 0.3428, 0.5432], ["H", "2i", 0.4633, 0.1373, 0.6047], ["O", "2i", 0.0589, 0.1684, 0.3023], ["O", "2i", 0.156, 0.7018, 0.0655], ["O", "2i", 0.1997, 0.2334, 0.5981], ["O", "2i", 0.2265, 0.9518, 0.573], ["O", "2i", 0.3592, 0.4929, 0.1672], ["N", "2i", 0.1323, 0.7082, 0.3037], ["S", "2i", 0.2618, 0.6615, 0.1639]], "relaxed_in": "r²SCAN+rVV10", "starting_structure": "a measured one from the Crystallography Open Database"}, "values": {"r²SCAN_gap_without_the_coupling_eV": 2.76, "r²SCAN_gap_with_the_coupling_eV": 2.76, "valence_top_at": "zone-boundary point k = (0, 0.5, 0)", "conduction_bottom_at": "zone-boundary point k = (0, 0.5, 0)", "valence_spin_splitting_meV": 0, "valence_spin_splitting_coefficient_α_eV_Å": 0, "conduction_spin_splitting_meV": 0, "conduction_spin_splitting_coefficient_α_eV_Å": 0}, "ground_state": {"method": "r²SCAN+rVV10", "program": "dft", "energy_above_hull_meV_per_atom": 257, "magnetic_order": "none"}, "notes_on_the_results": {"notes": ["Without the coupling, neither edge is a threefold level that lies clear of the other bands, so no split-off energy is given."]}, "run_times": {"this_property": ["r²SCAN single point, 2 runs (70 atoms): 11 s (18 k-points) and 19 s (72 k-points) on 16 vCPUs.", "r²SCAN single point with band energies, 3 runs (70 atoms, 18 k-points): from 22 s (bands at 94 k-points) to 44 s (bands at 30 k-points) on 16 vCPUs, summing to 92 s.", "r²SCAN+SOC single point with band energies (70 atoms, 18 k-points, with a search for the band edges over many further k-points): 21 s on 16 vCPUs (AMD EPYC).", "Together these used 38 vCPU-minutes."]}}